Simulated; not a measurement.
{"formula": "Ba3CeMnS6", "space_group": "R-3c", "property": "relaxed structure and formation energy", "method": {"name": "r²SCAN+rVV10", "program": "dft", "known_error": "On compounds with a large volume per atom in our tests, it missed measured formation enthalpies by 0.06 eV per atom and volumes by 1.7% on average. Its competing phases and elements may have used any of our builds. Put on one zero, their energies agreed within 0.13 meV per atom in nine of ten, but about one magnetic run in fifty ended in another state."}, "notes": ["A learned potential took the relaxation's first steps, and DFT finished it. No distortion of lower symmetry was looked for, except any that an order of spins or orbitals brings, so the crystal may be unstable against one.", "The hull is built from a list of measured and predicted phases of these elements, in the same method. Most of those were relaxed by a learned potential and then loosely by DFT, which in a few left the potential's cell as it was.", "In our tests the cohesive energies of 22 transition metals missed by 0.4 eV per atom on average, and a compound carries its elements' errors in proportion.", "Our list of phases has no other structure of this formula, so none was compared.", "r²SCAN leaves the 4f electron of trivalent Ce at the Fermi level, which can make an insulator a metal. A partly filled 4f shell has several states in r²SCAN, and a calculation can end in one that is up to 0.1 eV per atom above the lowest.", "Beside the open 4f shell of trivalent Ce, Eu or Yb, the gap in r²SCAN+rVV10 usually opens at the 4f levels, and was 4 to 8 times too narrow in our tests on five oxides.", "r²SCAN+rVV10 can choose the wrong magnetic order, or give one to a crystal that really has none.", "The moment on Ce is the spin alone, without the orbital moment, which opposes the spin and is usually larger."], "caution": "Some of these results are doubtful; see the notes after them.", "structure": {"cell": {"a": 12.027, "c": 13.704}, "sites": [["Ba", "18e", 0.3792, 0, 0.25], ["Ce", "6a", 0, 0, 0.25], ["Mn", "6b", 0, 0, 0], ["S", "36f", 0.0257, 0.1806, 0.3847]], "relaxed_in": "r²SCAN+rVV10", "before_relaxation": {"source": "a guess, made by putting other elements into another crystal's structure, and relaxing or resizing it with learned potentials", "space_group": "R-3c", "cell": {"a": 12.133, "c": 13.689}, "sites": [["Ba", "18e", 0.3809, 0, 0.25], ["Ce", "6a", 0, 0, 0.25], ["Mn", "6b", 0, 0, 0], ["S", "36f", 0.0271, 0.1807, 0.3847]]}}, "values": {"formation_energy_eV_per_atom": -2.164, "energy_above_hull_meV_per_atom": 0, "cohesive_energy_eV_per_atom": 5.16, "band_gap_eV": 0.09, "gap_is_direct": false, "least_direct_gap_eV": 0.11, "density_g_per_cm3": 4.64, "volume_Å3_per_atom": 26.01, "magnetic_order": "ferromagnetic", "kind_of_order_is_decided_in_this_method": false, "net_moment_μB_per_formula_unit": 5.0, "dimensions_of_bonding": 3, "is_polar": false, "nearest_neighbours_Å": {"Mn–S": 2.58, "Ce–S": 2.75, "Ba–S": 3.15}, "neighbours": {"Ba": "8 S at 3.15 to 3.30 Å", "Ce": "6 S at 2.75 Å [distorted CeS₆ trigonal prism]", "Mn": "6 S at 2.58 Å [MnS₆ octahedron, angles 86 to 94°]", "S": "1 Mn at 2.58 Å, 1 Ce at 2.75 Å and 4 Ba at 3.15 to 3.30 Å"}, "shortest_distances_of_other_pairs_Å": {"Ce–Mn": 3.43, "Ba–Mn": 3.93}, "lowest_mixture_of_other_formulas": [{"formula": "Ba2MnS3", "space_group": "Pnma", "share_of_atoms": 0.545, "formation_energy_eV_per_atom": -2.046, "structure_is_from": "the Materials Project"}, {"formula": "BaCe2S5", "space_group": "P2_1/c", "share_of_atoms": 0.312, "formation_energy_eV_per_atom": -2.202, "structure_is_by_analogy": true}, {"formula": "Ba4CeS6", "space_group": "R-3c", "share_of_atoms": 0.143, "formation_energy_eV_per_atom": -2.365, "structure_is_by_analogy": true}], "energy_above_that_mixture_meV_per_atom": -24}, "notes_on_the_results": {"notes": ["Through its 8 S, Ba shares faces with 4 Ba and 2 Mn, edges with 4 Ba and 3 Ce, and corners with 4 Ba, 2 Ce and 2 Mn. Through its 6 S, Ce shares faces with 2 Mn, edges with 9 Ba, and corners with 6 Ba. Through its 6 S, Mn shares faces with 6 Ba and 2 Ce, and corners with 6 Ba.", "The formation energy is relative to bcc Ba, fcc Ce, antiferromagnetic δ-Mn (lower in r²SCAN+rVV10 than its usual form) and orthorhombic S₈.", "The relaxed crystal is itself among the listed phases, one built by analogy with a form of Ba₃MnUS₆.", "The magnetic order is undecided, since the lowest states are too close to rank with confidence.", "The band gap is indirect, from the zone-boundary point k = (0.5, 0.5, 0) to Γ. Both edges of the gap belong to the majority spin. The least direct gap within one spin lies at the zone-boundary point k = (0.5, 0.5, 0). Here k is in the reciprocal axes of the conventional cell."]}, "run_times": {"relaxation_and_ground_state": ["The learned potential PET-OMat, first guess at the structure, which DFT may not use (22 atoms): 14 s on 4 vCPUs (AMD EPYC).", "r²SCAN+rVV10 single point, 9 runs (spin-polarised): from 7 s (22 atoms, 3×3×3 k-mesh) to 55 s (44 atoms, 80 k-points) on 16 vCPUs, summing to 3.7 min.", "r²SCAN+rVV10 relaxation (22 atoms, 54 k-points, spin-polarised, 4 steps): 13 s on 16 vCPUs (AMD EPYC).", "r²SCAN+rVV10 single point, 3 runs (spin-polarised, light settings): from 46 s (22 atoms, 54 k-points) to 2.2 min (44 atoms, 40 k-points) on 16 vCPUs (AMD EPYC), summing to 4.3 min.", "r²SCAN+rVV10 single point with band energies, 2 runs (22 atoms, 160 k-points, spin-polarised): 46 s (bands at 69 k-points) and 59 s (bands at 9 k-points) on 16 vCPUs.", "Together these used 2.7 vCPU-hours."]}}